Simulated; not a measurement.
{"material": "amorphous B₄₆H₂₉C₁₅N₁₀ at 2.484 g/cm³", "nominal_atomic_percent": {"B": 46.0, "C": 15.0, "H": 29.0, "N": 10.0}, "how_its_cells_were_made": "Learned potentials (NEPs) cooled 6 melts of about 126 atoms (starting temperature 3400 to 4000 K) at 120 to 560 K/ps, at the stated density. Of several coolings of each, the amorphous one of lowest energy was annealed by the learned potential PET-MAD. The amorphous ones were 6 from NEP89. VASP, in r²SCAN+rVV10 without spin, then relaxed each glass's atoms at 0 K. Springs hindered gas molecules from forming while it was hot. The density is an input. So fast a quench leaves far more dangling bonds than a real film has, and the composition may really crystallise or unmix.", "cell": "Number 3 of 6. One cell's values scatter about the glass's.", "atoms_in_the_cell": {"B": 58, "C": 19, "H": 37, "N": 13}, "structure": {"method": "A learned potential's quench, last relaxed in r²SCAN+rVV10 by our DFT code.", "cubic_cell_side_angstrom": 8.956, "positions_angstrom": {"B": [[3.62, 2.72, 8.4], [6.14, 0.86, 5.17], [6.48, 5.77, 8.71], [7.82, 7.72, 2.97], [0.04, 6.41, 3.88], [1.27, 3.42, 0.44], [0.71, 7.26, 7.92], [6.58, 6.45, 3.52], [5.53, 7.45, 8.56], [2.15, 2.27, 1.35], [1.48, 7.8, 6.47], [8.38, 2.37, 3.16], [4.37, 6.91, 4.47], [0.6, 3.63, 3.65], [3.47, 8.67, 7.67], [0.28, 5.2, 2.83], [4.59, 0.81, 7.66], [6.25, 6.83, 6.05], [1.14, 5.88, 8.65], [5.11, 2.52, 5.98], [6.93, 8.49, 1.73], [4.64, 1.31, 1.33], [7.01, 6.76, 1.76], [6.75, 4.73, 4.16], [8.39, 1.06, 7.21], [2.07, 2.93, 2.88], [6.07, 1.98, 8.19], [1.83, 4.62, 2.9], [8.29, 4.66, 1.5], [7.99, 7.78, 7.75], [1.13, 5.03, 1.31], [3.92, 1.54, 3.93], [2.58, 5.49, 0.27], [0.7, 1.86, 0.54], [3.56, 0.56, 5.92], [7.98, 4.1, 3.17], [7.8, 1.61, 4.61], [5.16, 6.82, 2.16], [2.05, 2.51, 5.15], [3.07, 0.37, 0.14], [2.62, 4.12, 8.11], [8.31, 1.77, 1.56], [0.9, 1.63, 2.34], [6.81, 2.37, 5.91], [2.14, 5.42, 5.92], [6.05, 3.93, 5.53], [3.0, 5.33, 3.77], [2.46, 3.98, 1.51], [1.69, 8.79, 7.84], [3.23, 6.93, 0.34], [8.88, 7.19, 6.36], [3.86, 4.35, 0.27], [0.33, 8.41, 5.18], [7.89, 8.59, 6.25], [8.52, 3.19, 0.46], [1.24, 0.64, 6.23], [3.81, 6.84, 6.72], [7.52, 3.21, 1.85]], "C": [[8.68, 5.97, 5.37], [0.55, 0.82, 8.33], [0.83, 3.49, 5.19], [0.71, 4.88, 5.8], [7.32, 2.16, 7.36], [6.04, 2.9, 1.62], [5.39, 2.53, 2.93], [2.85, 8.16, 1.18], [0.08, 8.42, 8.8], [3.39, 1.76, 0.64], [7.22, 5.99, 5.03], [6.66, 6.89, 7.66], [0.23, 7.91, 3.69], [5.25, 4.84, 8.63], [5.79, 7.7, 1.1], [6.01, 1.68, 0.73], [4.76, 1.1, 2.8], [8.04, 3.36, 7.94], [8.74, 0.85, 5.66]], "H": [[4.1, 4.9, 3.62], [0.06, 2.92, 5.67], [2.24, 7.22, 4.37], [8.33, 6.24, 0.32], [7.51, 2.93, 5.06], [3.02, 7.25, 2.92], [4.66, 3.29, 3.17], [7.52, 4.29, 7.7], [0.47, 4.76, 6.84], [5.43, 0.33, 3.12], [4.96, 5.14, 7.63], [3.37, 8.56, 5.25], [0.36, 5.09, 8.26], [2.99, 3.53, 6.21], [5.68, 0.3, 7.9], [3.95, 4.71, 6.64], [6.92, 8.64, 3.07], [1.29, 0.69, 2.89], [2.83, 4.92, 4.88], [0.18, 8.19, 0.9], [4.47, 5.9, 1.88], [6.12, 2.58, 3.71], [8.93, 3.41, 7.34], [6.07, 4.51, 6.53], [2.66, 2.51, 7.72], [5.55, 3.75, 1.23], [1.01, 8.11, 2.99], [3.45, 8.45, 2.04], [1.4, 3.63, 8.17], [5.78, 4.93, 3.47], [1.82, 8.09, 1.51], [5.98, 8.66, 6.69], [7.55, 0.48, 0.17], [4.75, 3.64, 5.35], [3.84, 3.92, 1.47], [5.8, 3.93, 8.44], [6.82, 0.84, 4.06]], "N": [[7.56, 5.77, 0.8], [5.33, 7.19, 3.54], [4.08, 7.3, 8.09], [2.85, 2.44, 3.99], [4.78, 2.29, 7.48], [4.81, 6.58, 5.8], [6.47, 8.51, 5.82], [2.37, 1.46, 6.06], [2.48, 6.75, 6.26], [7.23, 0.83, 1.08], [2.97, 4.42, 6.7], [4.67, 1.32, 5.19], [3.02, 6.86, 3.86]]}}, "density": {"method": "It's an input.", "g_per_cm3": 2.48}, "pressure": {"method": "The static pressure at that density, in r²SCAN+rVV10 by our DFT code.", "known_error": "It was within 1.5 GPa of VASP's in 19 films. It depends on the quench, and isn't a prediction of a deposited film's stress.", "caution": "Some of these results are doubtful; see the notes after them.", "gpa": 28.7, "notes_on_the_results": {"caution": ["At this density the quenched network is strongly compressed, so the values below aren't those of a film that is free of stress."]}}, "thermal_conductivity": {"method": "Calculated by the harmonic theory of Allen and Feldman, in r²SCAN+rVV10 without spin, by our plane-wave PAW DFT code. That relaxed the cell's atoms again at its volume, to 0.003 eV/Å, and found its force constants by perturbation theory, at 500 eV and the k-point (¼, ¼, ¼). They were interpolated to 4×4×4 wavevectors, with the long-ranged forces of the Born charges. A mode's diffusivity sums its couplings to the others by the heat flux, and we gave that sum's delta function a Gaussian's standard deviation of 2.4 meV, which is four spacings of the lower half of the modes. The modes have Bose–Einstein statistics, and the structure is frozen at every temperature. Anharmonicity, the long free paths of sound waves, any electrons' heat and a film's interfaces are left out.", "known_error": "It failed its check, and can read far too low. For 17 films of silicon nitride, silicon and carbon at room temperature, it gave a median 0.7 of the measured value, and 0.4 to 1.0 for eight in ten. It told them apart no better than one constant does. Hydrogenated silicon came out at a third of the measured value, and a bulk diamond-like carbon at under a tenth. Three carbon films read 0.8 to 1.5 at room temperature, and 0.4 to 0.9 at 100 K.", "cautions": ["Some of these results are doubtful; see the notes after them."], "at_300_k_w_per_m_k": 1.59, "along_x_y_and_z_at_300_k_w_per_m_k": [1.72, 1.42, 1.62], "by_temperature_w_per_m_k": {"100 K": 0.444, "150 K": 0.79, "200 K": 1.1, "250 K": 1.37, "300 K": 1.59, "400 K": 1.91, "500 K": 2.11, "600 K": 2.25}, "notes_on_the_results": {"cautions": ["In this cell, halving or doubling the Gaussian changes the value at 300 K by 11%.", "In this cell, halving or doubling the Gaussian changes the value at 100 K by 32%."]}}, "dielectric_response": {"method": "Perturbation theory in r²SCAN+rVV10 by our DFT code, on a shifted 2×2×2 mesh, with the ions' part from the harmonic modes at Γ. One soft mode can dominate that part in a cell.", "known_error": "These weren't checked against measurements, and defect levels in a quenched cell's gap can inflate them. In 16 cells the electronic constant was a median 7% above that of a method in VASP, and the static one 11%.", "electronic_dielectric_constant": 6.91, "static_dielectric_constant": 9.1, "mean_born_charges_e": {"B": 0.75, "C": -0.96, "H": 0.01, "N": -1.97}}, "run_times": ["r²SCAN+rVV10 relaxation, perturbation theory with a field and Allen–Feldman sums in our DFT code (127 atoms): 456 s on 16 vCPUs (AMD EPYC)."]}